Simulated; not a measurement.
{"formula": "YbAuAl", "space_group": "Pnma", "property": "optical response and colour of a metal", "method": {"name": "r²SCAN", "program": "dft", "known_error": "In our tests on 21 metals, its reflectance near 633 nm missed the measured one by 4 percentage points in the median, but by 19 to 28 in copper, TiN and AuAl₂, and in an earlier test by 38 in VN."}, "notes": ["The spectrum is that of independent particles, without local fields or spin–orbit coupling. The free electrons' damping isn't calculated, but taken as 0.1 eV. The transitions between bands are smeared by 0.1 eV, and their lifetimes, which would smooth peaks and dips, are left out.", "A reflectance is a flat surface's at normal incidence, and the colour is that of its mirror reflection in daylight. They and ε are means over polarisations. The film is free-standing and has that mean ε, and the sunlight is AM1.5G. The sphere is far smaller than the wavelength, and a value for a range is a mean over photon energy. The dip is the lowest clear local minimum from 390 to 750 nm, and its place is only rough.", "r²SCAN puts the filled d bands of Au too high, so any transitions from them begin too low, in a true metal by some tenths of an eV. Correlation, which makes the electrons of a narrow f band heavier, is left out, so the real plasma energies are probably lower. r²SCAN misplaces the f levels of Yb, so the transitions from or to them are unreliable.", "The lowest plasmon is taken as the first energy at which ε₁ rises through zero with an ε₂ under 2, or under 5 if that zero is sharp. The strongest peak of energy loss can lie far higher. Over 8 eV ε₁ often grazes zero, so the plasmon can be many eV wide, and another zero could have counted. Its energy hasn't been tested against measurement.", "The remaining notes are on the crystal's structure and ground state.", "r²SCAN binds trivalent Yb too weakly, by about 0.6 eV for each Yb atom beyond its usual error, and divalent YbCl₂ by 0.4, in our tests against measurement. It also puts Yb's filled 4f levels too high, which narrows the gap of a compound of divalent Yb or closes it."], "caution": "The crystal's structure or ground state is in some doubt; see the notes after the results.", "structure": {"cell": {"a": 7.176, "b": 4.475, "c": 7.706}, "sites": [["Yb", "4c", 0.0145, 0.25, 0.1871], ["Au", "4c", 0.2872, 0.25, 0.892], ["Al", "4c", 0.1598, 0.25, 0.5702]], "relaxed_in": "r²SCAN", "starting_structure": "a calculated one from the Materials Project"}, "values": {"unscreened_plasma_energy_of_free_electrons_eV": 3.18, "least_unscreened_plasma_energy_over_polarisations_eV": 2.7, "polarisation_of_plasmon_and_onset": "along b", "lowest_plasmon_eV": 14.03, "interband_onset_eV": null, "reflectance_percent": {"450 nm": 57, "550 nm": 56, "633 nm": 58, "650 nm": 58}, "permittivity_at_633_nm": {"ε1": -5.2, "ε2": 18}, "dip_in_reflectance": {"wavelength_nm": 510, "reflectance_percent": 50}, "interband_ε2": {"0.5 eV": 85, "0.75 eV": 60, "1 eV": 40, "1.25 eV": 32, "1.5 eV": 23, "2 eV": 17, "3 eV": 10, "5 eV": 5.1}, "plasmonic_quality_−ε1/ε2_at_633_nm": 0.3, "colour_CIELAB": {"L*": 79, "a*": 4, "b*": 0, "C*": 4}, "sunlight_absorbed_by_an_opaque_piece_percent": 37, "daylight_through_a_10_nm_film_percent": 29, "width_of_hyperbolic_range_eV": 0.0, "absorption_of_a_small_sphere_in_water_um2_per_um3": {"400 to 700 nm": 20, "700 to 1350 nm": 5.2}, "mean_interband_ε2_from_800_to_2500_nm": 45}, "ground_state": {"method": "r²SCAN", "program": "dft", "energy_above_hull_meV_per_atom": 0, "magnetic_order": "none"}, "notes_on_the_results": {"notes": ["The free electrons' plasma energy is 3.18 eV (3.1 along a, 3.6 along b and 2.7 along c). The plasmon is given for light polarised along b, where the crystal conducts best. That polarisation's ε₁ first rises through zero at 4.29 eV, but with an ε₂ of 5.6 that is too damped to count as a plasmon. The lowest zero that is sharp, or has little loss, is the plasmon at 14.03 eV.", "Up to 8 eV, the mean ε₂ of the transitions between bands has a local peak of 6.1 at 5.3 eV. For light polarised along b, the ε₂ of the transitions between bands is already over 1 at 0.3 eV, the lowest energy that is looked at, so no onset is given. A clear window, in which it stays under 1 just above the plasmon, is looked for only where the plasmon lies under 5 eV.", "At 633 nm, depending on the polarisation, it reflects 58% along a, 53% along b and 62% along c, a contrast of 9 points.", "Between 0.5 and 5 eV, a small sphere of it in water absorbs with its most prominent peak at 4.21 eV, where its cross-section for each volume is 77 μm² per μm³ and ε is −2.5 + 4.3i for the polarisation that absorbs most. The sphere's plasmon needs ε₁ near −3.5 and a small ε₂.", "From 4.29 eV to 5.93 eV, ε₁ is negative for one polarisation and positive for another, and that is the widest of several such stretches. But to count as hyperbolic it has to be larger in size than ε₂ in both, and no such range is 0.05 eV wide. Within that stretch it comes nearest at 4.89 eV, where ε is 0.69 + 4.7i along a, 0.60 + 5.5i along b and −0.69 + 4.5i along c.", "The remaining notes are on the crystal's structure and ground state.", "Learned potentials relaxed some other structures of this formula and put them higher, and DFT didn't calculate them, so one may still be lower.", "Spin–orbit coupling takes the ground state's density of states at the Fermi level from 0.76 to 1.66 per eV per atom. So large a change may come from a sharp peak, and is then unreliable."]}, "run_times": {"this_property": ["r²SCAN single point with independent-particle optics (12 atoms, 224 k-points, 91 empty bands): 62 min on 4 vCPUs (AMD EPYC)."]}}